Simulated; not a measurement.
{"formula": "WO2Cl2", "space_group": "Pmc2_1", "property": "point defect", "of": {"defect": "interstitial H"}, "method": {"name": "HSE06 supercell at one k-point, with the atoms held where r²SCAN+rVV10 left them after a search in PBEsol, and corrected for its size", "program": "VASP 6.6.1, with our DFT code for the band gap and the permittivities, and pydefect 0.10.1 for the correction"}, "notes": ["Charges from +1 to −1 were calculated, in a supercell of 50 atoms whose images lie 10.9 Å apart. There, at one mean-value k-point, away from Γ, VASP relaxed twelve defect structures with PBEsol, and then, with r²SCAN+rVV10, the best at each charge that the defect held. A relaxation stops, often at its first step in the second functional, once it is predicted to gain under 4 meV more in the first or 8 meV in the second, and that gain is counted. One that runs out of steps may have up to 50 meV left. The size correction (after Kumagai and Oba) uses a static permittivity of 3.9 to 8.9 by axis.", "Only its likeliest places were calculated, so a lower one may have been missed. Only the nearest neighbours are listed, so longer bonds may be left out.", "In such a compound of W, HSE06's gap may be too wide as well as too narrow, and the levels' depths err with it.", "The remaining notes are on the crystal's structure and ground state.", "The gap in r²SCAN+rVV10 is typically 20 to 30% too narrow, by our tests."], "caution": "Some of these results are doubtful; see the notes after them.", "structure": {"cell": {"a": 7.978, "b": 3.865, "c": 7.623}, "sites": [["W", "2a", 0, 0.0554, 0], ["O", "2a", 0, 0.0071, 0.2308], ["O", "2a", 0, 0.4925, 0.483], ["Cl", "4c", 0.2838, 0.0165, 0.4664]], "relaxed_in": "r²SCAN+rVV10", "starting_structure": "a calculated one from the Materials Project"}, "values": {"host_band_gap_eV": 3.2, "stable_charges": [1, 0], "further_charges_may_be_stable": true, "transition_levels": [{"charges": "+1/0", "above_valence_band_eV": 2.44, "below_conduction_band_eV": 0.76}]}, "ground_state": {"method": "r²SCAN+rVV10", "program": "our DFT code", "energy_above_hull_meV_per_atom": 17, "magnetic_order": "none"}, "notes_on_the_results": {"notes": ["VASP then ran HSE06 on three of the defect's structures and on the perfect cell, with the atoms held. Those are the states that were stable in r²SCAN or might become so, and the hybrid hasn't tested any other charge. The valence-band top is the perfect cell's highest level, moved by r²SCAN's step from its k-point to the true top, and the gap of 3.2 eV is HSE06's by our DFT code. These values leave out spin–orbit coupling, which narrows the ground state's gap by 0.07 eV.", "As the Fermi level rises through the gap, the defect's charge goes from +1 to 0. (+1/0) lies 2.44 eV above the valence-band top and 0.76 eV below the conduction-band bottom. No negative state was found to be stable in the gap (but no starting structure put a second electron into the first one's distortion).", "Counting from the valence-band top, the study from r²SCAN+rVV10's energies, in the same gap, has (+1/0) at 2.21 eV. That study's energy at a charge of 0 isn't plain r²SCAN's, whose self-interaction tends to spread a carrier. The trapped electron's energy is taken from its orbital, as calculated in the same structure without that carrier.", "At a charge of +1, it has 1 O at 0.99 Å. At a charge of 0, with one unpaired electron and 64% of the atoms' spin on two W, it has 1 O at 0.98 Å.", "At a charge of +1, HSE06 leaves a force of 0.8 eV/Å, net of any in the perfect cell, on an atom, so that state might gain up to some tenths of an eV by relaxing. With self-interaction taken out, the study in r²SCAN traps an electron 0.99 eV from the conduction-band bottom, at a charge of 0. Methods can differ by half an eV or more on such a carrier, even on one structure.", "In r²SCAN+rVV10 the lowest state at a charge of −1 came from the proton's own structure. From +1 to that state the H stays bonded to O, and the highest filled orbital then has its largest share, 18%, on one W.", "The remaining notes are on the crystal's structure and ground state.", "The crystal lies 17 meV per atom above another structure of this formula, one from our own calculations in space group Cc."], "on_the_method": {"known_error": "This sort of defect wasn't checked systematically, but donors' levels deeper than 0.1 eV were 0.3 eV from measured ones on average, and anion vacancies' 0.5 eV."}}, "run_times": {"this_property": ["Our DFT code, r²SCAN single point, 2 runs (10 atoms): 11 s (40 k-points) and 18 s (160 k-points) on 4 vCPUs (AMD EPYC).", "Our DFT code, r²SCAN single point with band energies, 2 runs (10 atoms, 40 k-points): 12 s (bands at 20 k-points) and 24 s (bands at 69 k-points) on 4 vCPUs (AMD EPYC).", "Our DFT code, HSE06 single point with band energies (10 atoms, 54 k-points, bands at 4 k-points): 63 s on 16 vCPUs (AMD EPYC).", "Our DFT code, r²SCAN single point with band energies (10 atoms, 108 k-points, bands at 4 k-points): 10 s on 4 vCPUs (AMD EPYC).", "Our DFT code, r²SCAN DFPT Γ-point phonons, permittivity and Born charges with their ground state (10 atoms, 72 k-points, further k-points of its own for the field's response): 33 s on 16 vCPUs (AMD EPYC).", "pydefect, finite-size charge corrections, 18 runs: 2 to 3 s each on 4 vCPUs, summing to 46 s.", "Its runs, timed or not, include those on the perfect crystal, and the semilocal search for the defect's structures."]}}